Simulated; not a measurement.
{"formula": "HfO2", "space_group": "P2_1/c", "property": "relaxed structure and ground state", "method": {"name": "r²SCAN", "program": "ABINIT 10.8.3", "in_general": "The crystal is relaxed with density functional theory in ABINIT, a plane-wave PAW code, using r²SCAN, a meta-GGA functional, with spin. DFT starts from a learned potential's guess (PET-MAD or PET-OMat) where that lies near the starting structure, and from the starting structure too where the guess goes far. A few collinear magnetic orders are tried wherever a moment survives, and the relaxation keeps the starting symmetry unless such an order lowers it. All this is at 0 K, for perfectly ordered crystals, without zero-point energy, spin–orbit coupling, a Hubbard U or long-range dispersion forces. ABINIT's PAW files are the JTH set, which was made with PBE.", "caveats": ["With this program's PAW files, the formation energies of some oxides, nitrides and fluorides lay 0.04 to 0.07 eV per atom from another program's in tests."]}, "structure": {"cell": {"a": 5.099, "b": 5.163, "c": 5.276, "beta": 99.53}, "sites": [["Hf", "4e", 0.2238, 0.0417, 0.2924], ["O", "4e", 0.052, 0.7423, 0.521], ["O", "4e", 0.43, 0.1662, 0.6561]], "relaxed_in": "r²SCAN", "starting_structure": "a measured one from the Crystallography Open Database", "before_relaxation": {"space_group": "P2_1/c", "cell": {"a": 5.118, "b": 5.186, "c": 5.284, "beta": 99.35}, "sites": [["Hf", "4e", 0.2245, 0.0397, 0.292], ["O", "4e", 0.0513, 0.7419, 0.5199], ["O", "4e", 0.4258, 0.1684, 0.6533]]}}, "values": {"volume_Å3_per_atom": 11.42, "density_g_per_cm3": 10.21, "formation_energy_eV_per_atom": -3.866, "band_gap_eV": 4.6, "least_direct_gap_eV": 4.67, "magnetic_order": "none"}, "measured": ["Measured at an unlisted temperature: a = 5.118 Å, b = 5.186 Å, c = 5.284 Å and β = 99.35° (Journal of Solid State Chemistry 179, 512, 2006; COD 1528988). The relaxed volume is 1.0% smaller. In the measured cell, the relaxed fractional coordinates put every atom within 0.03 Å of its measured place."], "notes_on_the_results": {"notes": ["Relaxed HfO₂: space group P2_1/c, 12 atoms in the primitive cell, 11.42 Å³ per atom, 10.21 g/cm³", "Neighbours: Hf has 7 O at 2.04 to 2.24 Å. O1 has 4 Hf at 2.13 to 2.24 Å. O2 has 3 Hf (1 at 2.04, 1 at 2.05 and 1 at 2.13 Å). The shortest Hf–Hf distance is 3.30 Å.", "Formation energy: −3.866 eV per atom, from hcp Hf (space group P6_3/mmc) and O₂ molecules.", "Magnetism: no moments survive from a start with parallel spins.", "Band gap (r²SCAN): 4.60 eV, indirect, from Γ to the zone-boundary point k = (0.5, 0, 0). The least direct gap is 4.67 eV, at a point near k = (0.45, 0, 0.13). Here k is in the reciprocal axes of the conventional cell."]}, "run_times": {"this_calculation": ["ABINIT, r²SCAN single point, 2 runs (12 atoms): 2.2 min (36 k-points, spin-polarised, light settings) and 3.5 min (144 k-points) on 16 vCPUs (AMD EPYC).", "The learned potential PET-OMat, finite-difference Hessian to precondition DFT's relaxation (12 atoms): 10 s on 4 vCPUs (AMD EPYC).", "ABINIT, r²SCAN relaxation (12 atoms, 36 k-points, 2 steps): 3.2 min on 16 vCPUs (AMD EPYC).", "ABINIT, r²SCAN single point with band energies (12 atoms, 72 k-points, bands at 179 k-points): 4.2 min on 16 vCPUs (AMD EPYC).", "Together these used 3.5 vCPU-hours."]}}